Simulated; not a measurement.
{"formula": "SiPF", "space_group": "P3m1", "property": "effective masses", "method": {"name": "r²SCAN+rVV10 without spin–orbit coupling or phonons, as the bare bands' conductivity masses, averaged over each edge's carriers at 300 K", "program": "The DFT code and BoltzTraP2 26.3.1", "known_error": "In our tests against HSE06 with spin–orbit coupling, r²SCAN's mean masses were 8% off for the electrons of 12 semiconductors and 13% off for the holes of nine, which were mostly too light."}, "notes": ["A carrier's mass is the harmonic mean over directions.", "The distance to the next band is the least at one k-point, among the states within 0.1 eV of the edge.", "Values are capped at 50 mₑ. A heavier mass is only rough, and the interpolation's noise can make it far too light.", "The remaining notes are on the crystal's structure and ground state.", "The gap in r²SCAN+rVV10 is typically 20 to 30% too narrow, by our tests."], "caution": "Some of these results are doubtful; see the notes after them.", "values": {"electron_mass_mₑ": 0.33, "electron_masses_by_direction_mₑ": {"in the ab plane": 0.22, "along c": "over 50"}, "electron_density_of_states_mass_mₑ": 3.3, "effective_density_of_conduction_states_at_300_K_per_cm3": 1.5e+20, "conduction_bottom_at": "M", "distance_to_the_next_conduction_band_eV": 0.8, "hole_mass_mₑ": 1.2, "hole_masses_by_direction_mₑ": {"in the ab plane": 0.91, "along c": 3.2}, "hole_density_of_states_mass_mₑ": 2.3, "effective_density_of_valence_states_at_300_K_per_cm3": 9e+19, "valence_top_at": "H", "distance_to_the_next_valence_band_eV": 0.0}, "structure": {"cell": {"a": 3.514, "c": 5.354}, "sites": [["Si", "1a", 0, 0, 0], ["P", "1b", "1/3", "2/3", 0.1764], ["F", "1a", 0, 0, 0.7015]], "relaxed_in": "r²SCAN+rVV10", "starting_structure": "a calculated one from the Alexandria database"}, "ground_state": {"method": "r²SCAN+rVV10", "program": "dft", "energy_above_hull_meV_per_atom": 81, "magnetic_order": "none"}, "notes_on_the_results": {"notes": ["Electrons, whose edge lies at M: 0.22 mₑ in the ab plane and 74 along c, with a harmonic mean of 0.33. Their density-of-states mass, with all bands and valleys, is 3.31 mₑ. At the edge's own wavevector, the next band lies 1.51 eV higher. Among the states within 0.1 eV of the edge, that vertical distance falls to about 0.80 eV.", "HSE06 puts the valence top at Γ, so the holes' masses may differ from these."]}, "run_times": {"this_property": ["r²SCAN+rVV10 single point with band energies, 5 runs (3 atoms, 240 k-points): from 6 s (bands at 119 k-points) to 9 s (bands at 320 k-points) on 4 vCPUs (AMD EPYC), summing to 39 s.", "BoltzTraP2, band interpolation and Boltzmann transport (3 atoms, 3 bands, 615 irreducible k-points): 12 s on 4 vCPUs (AMD EPYC).", "Together these used 3.4 vCPU-minutes."]}}